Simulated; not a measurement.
{"formula": "Sr2Ag3In6", "space_group": "P-62m", "property": "optical response and colour of a metal", "method": {"name": "r²SCAN", "program": "dft", "known_error": "In our tests on 21 metals, its reflectance near 633 nm missed the measured one by 4 percentage points in the median, but by 19 to 28 in copper, TiN and AuAl₂, and in an earlier test by 38 in VN."}, "notes": ["The spectrum is that of independent particles, without local fields or spin–orbit coupling. The free electrons' damping isn't calculated, but taken as 0.1 eV. The transitions between bands are smeared by 0.1 eV, and their lifetimes, which would smooth peaks and dips, are left out.", "A reflectance is a flat surface's at normal incidence, and the colour is that of its mirror reflection in daylight. They and ε are means over polarisations. The film is free-standing and has that mean ε, and the sunlight is AM1.5G. The sphere is far smaller than the wavelength, and a value for a range is a mean over photon energy. The dip is the lowest clear local minimum from 390 to 750 nm, and its place is only rough.", "r²SCAN puts the filled d bands of Ag too high, so any transitions from them begin too low, in a true metal by some tenths of an eV.", "The lowest plasmon is taken as the first energy at which ε₁ rises through zero with an ε₂ under 2, or under 5 if that zero is sharp. The strongest peak of energy loss can lie far higher. Over 8 eV ε₁ often grazes zero, so the plasmon can be many eV wide, and another zero could have counted. Its energy hasn't been tested against measurement."], "values": {"unscreened_plasma_energy_of_free_electrons_eV": 3.53, "least_unscreened_plasma_energy_over_polarisations_eV": 2.81, "polarisation_of_plasmon_and_onset": "along c", "lowest_plasmon_eV": 10.7, "interband_onset_eV": null, "reflectance_percent": {"450 nm": 58, "550 nm": 64, "633 nm": 63, "650 nm": 63}, "permittivity_at_633_nm": {"ε1": -7.9, "ε2": 22}, "dip_in_reflectance": {"wavelength_nm": 480, "reflectance_percent": 57}, "interband_ε2": {"0.5 eV": 46, "0.75 eV": 71, "1 eV": 58, "1.25 eV": 40, "1.5 eV": 20, "2 eV": 21, "3 eV": 13, "5 eV": 3.0}, "plasmonic_quality_−ε1/ε2_at_633_nm": 0.36, "colour_CIELAB": {"L*": 83, "a*": 0, "b*": 3, "C*": 3}, "sunlight_absorbed_by_an_opaque_piece_percent": 35, "daylight_through_a_10_nm_film_percent": 24, "width_of_hyperbolic_range_eV": 0.0, "absorption_of_a_small_sphere_in_water_um2_per_um3": {"400 to 700 nm": 15, "700 to 1350 nm": 4.3}, "mean_interband_ε2_from_800_to_2500_nm": 49}, "structure": {"cell": {"a": 8.548, "c": 4.584}, "sites": [["Sr", "2c", "1/3", "2/3", 0], ["Ag", "3g", 0.3751, 0, 0.5], ["In", "3f", 0.1996, 0, 0], ["In", "3g", 0.6966, 0, 0.5]], "relaxed_in": "r²SCAN", "starting_structure": "a calculated one from the Alexandria database"}, "ground_state": {"method": "r²SCAN", "program": "dft", "energy_above_hull_meV_per_atom": 34, "magnetic_order": "none"}, "notes_on_the_results": {"notes": ["The free electrons' plasma energy is 3.53 eV (2.8 across c and 4.6 along c). The plasmon is given for light polarised along c, where the crystal conducts best. That polarisation's ε₁ first rises through zero at 0.52 eV, but with an ε₂ of 56 that is too damped to count as a plasmon. The lowest zero that is sharp, or has little loss, is the plasmon at 10.70 eV.", "Up to 8 eV, the mean ε₂ of the transitions between bands has a local peak of 75 at 0.8 eV. For light polarised along c, the ε₂ of the transitions between bands is already over 1 at 0.3 eV, the lowest energy that is looked at, so no onset is given. A clear window, in which it stays under 1 just above the plasmon, is looked for only where the plasmon lies under 5 eV.", "At 633 nm, depending on the polarisation, it reflects 62% across c and 64% along c, a contrast of 2 points.", "The absorption of a small sphere of it in water has no strong, clear peak between 0.5 and 5 eV, but rises to 168 μm² per μm³ by 5 eV. The sphere's plasmon needs ε₁ near −3.5 and a small ε₂.", "From 0.79 eV to 0.93 eV, ε₁ is negative for one polarisation and positive for another, and that is the widest of several such stretches. But to count as hyperbolic it has to be larger in size than ε₂ in both, and no such range is 0.05 eV wide. Within that stretch it comes nearest at 0.84 eV, where ε is 11 + 67i across c and −14 + 99i along c."]}, "run_times": {"this_property": ["r²SCAN single point with independent-particle optics (11 atoms, 250 k-points, 169 bands, k·p interpolation between the k-points): 1.9 min on 4 vCPUs (AMD EPYC)."]}}